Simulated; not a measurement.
{"subject": "A step of wet etching: the Si–O bond of Si(OH)₃–OAl(OH)₃⁻, attacked in water by water, with 3 further water molecules", "context": "The cluster is a free molecule that stands for one site of a silicate of Al, with no lattice to hold it. A metal starts with at most four neighbours here, fewer than it has in many solids, and so may react far more easily than its film. Its levels include its uptake of water, which is taken to be fast, so they aren't like for like with a nonmetal's. It can take up only the case's own few waters, which it shares with any second metal, so it may still have too few. The etchant is met in rinses and every aqueous bath. Clusters and etchants are crossed systematically, so this needn't be a workable etch, and one step's rate isn't a film's etch rate.", "cluster_smiles": "[OH][Al-]([OH])([OH])[O:2][Si:1](O)(O)O", "etchant_smiles": "[OH2:3]", "numbered_atoms": "1 is the centre, 2 leaves it, and 3 or an atom like it attacks. Protons on N, O, S and halogens are free to move, so the names are of the starting forms.", "total_charge": -1, "method": {"search": "A learned potential (OrbMol-v2), with a correction for the solvent that we fitted to DFT, searched at random for the complexes, intermediates and saddles, with protons passing directly or by way of the other molecules. It kept only paths on which the named etchant breaks the named bond, though a water may bind the centre too, and which leave the cluster's other bonds whole. So an attack by another of the molecules, on another bond or on a capping group may be faster. It also left out structures with a further bridge to a metal, which can be much lower. Most of that search ran on a quicker network that we taught to copy the potential, which then refined the lowest. A second search tried more of the waters on each metal, and other ways of sharing them and their protons, at the minima and saddles of the likelier paths, and a third did so again at those that then seemed to decide the barrier. DFT converged those that seemed clearly lower, and ωB97M-V chose among them. B3LYP-D4 binds each of a metal's ligands about 10 kJ/mol more weakly than ωB97M-V. That, and its liking for H₃O⁺, were then allowed for in choosing those forms, the paths and the side wells. All structures are closed shells, so no path by way of radicals, or of the solid's own electrons and holes, was searched.", "structures_and_vibrations": "B3LYP-D4 in PySCF, in a C-PCM continuum of water with SMD's radii (but at least 2 Å for metals), then converged the lowest candidates, followed each saddle downhill to both its ends by relaxations in short steps, and gave the vibrations, by differences of its forces. Its basis is def2-SVP on H to F, and def2-TZVP on heavier atoms without the main groups' f functions, with diffuse functions on N, chalcogens and halogens. Every structure, vibration and energy here is from DFT or beyond. ", "energies": "Final energies are single points by PySCF, in the def2-TZVPD basis with density fitting, in SMD's continuum of water at 25 °C, with SMD18's radii for Br and I and at least 2 Å for each metal. Elements past Kr have def2's scalar-relativistic core potentials, and there is no other relativity, no spin–orbit coupling and no counterpoise correction. The second continuum is C-PCM, with 1.2 times the van der Waals radii (1.32 Å for H, and at least 2.4 Å for metals) and no surface tensions. The values in a vacuum are on the same structures. There most ions with two or more negative charges don't bind their last electrons, which only the basis holds in. CCSD(T) is a composite estimate of its basis limit in a vacuum, with ωB97M-V's solvation energy added: Hartree–Fock in quadruple zeta, MP2's correlation extrapolated from triple and quadruple zeta (both by PySCF), and Psi4's DLPNO-CCSD(T) less its local MP2 in triple zeta, with its normal cut-offs, but for a tight one on pairs and looser ones on triples. The bases are jun-cc-pV(n+d)Z for H, B to F and Al to Cl, cc-pwCVnZ for the d block, and aug-cc-pwCVnZ less its highest diffuse shell for the heavier p block, with core potentials from Cu on. The d block's outer cores and the heavier p block's d shells are correlated, and other cores are frozen. On 14 small reactions of ours, the local approximation was 0.014 eV (0.6% of their mean size) from canonical CCSD(T) on average, and at most 0.04 eV (3%), and bound every complex a little too weakly.", "charges_and_bond_orders": "Charges, Wiberg's bond orders (both in intrinsic atomic orbitals) and frontier levels are ωB97M-V's in SMD. Atoms are numbered by their lines in that point's own structure, and angles are in degrees.", "free_energies": "A free energy adds to each method's energy the zero-point and thermal terms of a rigid rotor and harmonic oscillator, with Grimme's free-rotor entropy for soft modes, at 1 mol/L. Each state is the lowest arrangement that was found for it, with no symmetry number or entropy of conformers, so values are for one bond. Changes of conformer and of hydrogen bonds, the moves of protons away from an intermediate's centre or within the reactants' and products' complexes, and a metal's uptake of water are all taken to be fast.", "barriers_and_rates": "The barrier is the largest rise in free energy along the path, from the separate reactants, their complex, or any intermediate that is reached before that rise's top. B3LYP-D4, with estimated thermal terms, judges which minima off the path are so reached. But where such a minimum seemed deep enough to raise the barrier, and its way in lay within about 30 kJ/mol of that top, ωB97M-V at 25 °C settles it for all methods. Every method's barrier is along the path that is lowest by ωB97M-V, which needn't be its own lowest. Rates are Eyring's, with no tunnelling or recrossing. The continuum is that of pure water at 25 °C at every temperature, which is a rough stand-in for a hot or concentrated bath, and its own entropy is counted in the energy. Bringing molecules together costs a gas's entropy here, so a barrier from the separate reactants probably grows too fast with temperature, by roughly 15 kJ/mol in 100 K, and these rates give no reliable activation energy."}, "known_errors": "These calculations missed their check against measurements, in every method. On 31 measured rates of molecules in water, ωB97M-V's barriers are 13 kJ/mol (17%) off on average, which is over a hundredfold in rate. It orders 49 of 53 clearly different pairs of molecules' rates rightly, but its differences are about as far off as the measured ones are large. Against 19 etch rates of Si, Ge and their compounds, each taken as one site's barrier, it's 27 kJ/mol (30%) off, and orders only 16 of 21 clear pairs rightly, so it doesn't predict selectivities. Its 22 activation energies are 30 kJ/mol (51%) too low on average. No molecule tested an oxidation, fluoride's attack on Si, or any bond of Si or Ge but Si–O, and nothing tested HfO₂, ZrO₂, a low-k film or any III–V compound but AlN. For Si–O bonds, ωB97M-V's barriers are 13 kJ/mol (19%) too high on average for four methylsiloxanes with H₃O⁺ and OH⁻, but 30 (30%) too low against six etch rates of silica. In our own tests, three new searches in place of the one, with an earlier and less thorough way of following them up, moved 102 barriers by 4 kJ/mol (6%) on average, 13 of them by over 10, and by at most 26. Converging and vibrating the structures again in a triple-zeta basis on every atom moved 21 smaller cases' barriers by 1.2 kJ/mol (1.4%) on average, and by at most 4. The forces leave out the grid's response. Adding it, on a finer grid, moved 34 structures' free energies by 0.3 kJ/mol on average (0.4% of a typical barrier), and by at most 3.", "separate_reactants": {"about": "The zero of every level is the cluster alone at 1 mol/L, and the etchant together with its waters at 13.8 mol/L, which is pure water's 55.3 shared among such clusters, each in the continuum. Its metal has taken up no more water there, so the other levels include any that it then binds.", "cluster": {"centre": "Si6", "centre's_charge": 1.94, "centre's_neighbours": [{"atoms": "Si6–O5", "group": "O(Al), which leaves", "length_ang": 1.606, "bond_order": 0.81, "charge": -1.09, "hydrogen_bonds_accepted": 0}, {"atoms": "Si6–O7", "group": "OH", "length_ang": 1.648, "bond_order": 0.72, "charge": -0.92, "hydrogen_bonds_accepted": 0, "angle_from_the_leaving_atom": 114}, {"atoms": "Si6–O8", "group": "OH", "length_ang": 1.651, "bond_order": 0.72, "charge": -0.92, "hydrogen_bonds_accepted": 0, "angle_from_the_leaving_atom": 112}, {"atoms": "Si6–O9", "group": "OH", "length_ang": 1.644, "bond_order": 0.74, "charge": -0.95, "hydrogen_bonds_accepted": 0, "angle_from_the_leaving_atom": 110}], "highest_filled_eV": -10.406, "lowest_empty_eV": 0.567}, "etchant_with_its_waters": {"molecules": "4 H₂O", "highest_filled_eV": -11.552}}, "mechanism": "associative: the centre takes a new group, and the bond breaks afterwards", "lowest_path_found": [{"point": "the reactants' complex", "molecules": "AlSiH₆O₇⁻ + 4 H₂O", "free_energy_at_25_C_kJ_per_mol": {"ωB97M-V": -0.2, "PBE0-D3(BJ)": -6.7, "r²SCAN-D4": -11.6, "LC-ωPBE-D3(BJ)": 2.5, "ωB97M-V in C-PCM": -7.1}, "energy_without_thermal_terms_by_ωB97M-V_kJ_per_mol": -66.7, "centre": "Si6", "centre's_charge": 1.92, "centre's_neighbours": [{"atoms": "Si6–O5", "group": "O(Al), which leaves", "length_ang": 1.601, "bond_order": 0.81, "charge": -1.07, "hydrogen_bonds_accepted": 0}, {"atoms": "Si6–O7", "group": "OH", "length_ang": 1.65, "bond_order": 0.72, "charge": -0.92, "hydrogen_bonds_accepted": 0, "angle_from_the_leaving_atom": 112}, {"atoms": "Si6–O8", "group": "OH", "length_ang": 1.638, "bond_order": 0.75, "charge": -0.95, "hydrogen_bonds_accepted": 0, "angle_from_the_leaving_atom": 114}, {"atoms": "Si6–O9", "group": "OH", "length_ang": 1.653, "bond_order": 0.71, "charge": -0.92, "hydrogen_bonds_accepted": 1, "angle_from_the_leaving_atom": 110}]}, {"point": "saddle 1", "what": "Between the two ends of its descents, Si6–O10 forms, H21 moves from O10 to O11 and H22 moves from O11 to O5.", "unstable_mode_per_cm": "174i", "that_mode_mostly_changes": ["O5–H22", "O10–H21"], "free_energy_at_25_C_kJ_per_mol": {"ωB97M-V": 109.5, "PBE0-D3(BJ)": 103.0, "r²SCAN-D4": 92.3, "LC-ωPBE-D3(BJ)": 107.1, "ωB97M-V in C-PCM": 107.8}, "energy_without_thermal_terms_by_ωB97M-V_kJ_per_mol": 46.6, "centre": "Si6", "centre's_charge": 1.86, "centre's_neighbours": [{"atoms": "Si6–O5", "group": "O(Al), which leaves", "length_ang": 1.686, "bond_order": 0.65, "charge": -1.01, "hydrogen_bonds_accepted": 1}, {"atoms": "Si6–O7", "group": "OH", "length_ang": 1.693, "bond_order": 0.68, "charge": -0.93, "hydrogen_bonds_accepted": 0, "angle_from_the_leaving_atom": 121}, {"atoms": "Si6–O8", "group": "OH", "length_ang": 1.766, "bond_order": 0.56, "charge": -0.93, "hydrogen_bonds_accepted": 1, "angle_from_the_leaving_atom": 94}, {"atoms": "Si6–O9", "group": "OH", "length_ang": 1.694, "bond_order": 0.68, "charge": -0.93, "hydrogen_bonds_accepted": 0, "angle_from_the_leaving_atom": 116}, {"atoms": "Si6–O10", "group": "OH", "length_ang": 1.836, "bond_order": 0.5, "charge": -0.89, "hydrogen_bonds_accepted": 1, "angle_from_the_leaving_atom": 90}], "other_changing_bonds": [{"atoms": "O5–H22", "length_ang": 1.391, "bond_order": 0.26}, {"atoms": "O10–H21", "length_ang": 1.523, "bond_order": 0.2}, {"atoms": "O11–H21", "length_ang": 1.038, "bond_order": 0.63}, {"atoms": "O11–H22", "length_ang": 1.085, "bond_order": 0.56}]}, {"point": "intermediate 1", "what": "an adduct", "molecules": "AlSiH₈O₈⁻ + 3 H₂O", "free_energy_at_25_C_kJ_per_mol": {"ωB97M-V": 59.0, "PBE0-D3(BJ)": 58.7, "r²SCAN-D4": 52.1, "LC-ωPBE-D3(BJ)": 61.4, "ωB97M-V in C-PCM": 53.4}, "energy_without_thermal_terms_by_ωB97M-V_kJ_per_mol": -10.8, "centre": "Si6", "centre's_charge": 1.87, "centre's_neighbours": [{"atoms": "Si6–O5", "group": "OH(Al), which leaves", "length_ang": 1.891, "bond_order": 0.4, "charge": -0.88, "hydrogen_bonds_accepted": 0}, {"atoms": "Si6–O7", "group": "OH", "length_ang": 1.696, "bond_order": 0.65, "charge": -0.89, "hydrogen_bonds_accepted": 1, "angle_from_the_leaving_atom": 86}, {"atoms": "Si6–O8", "group": "OH", "length_ang": 1.747, "bond_order": 0.6, "charge": -0.96, "hydrogen_bonds_accepted": 0, "angle_from_the_leaving_atom": 176}, {"atoms": "Si6–O9", "group": "OH", "length_ang": 1.664, "bond_order": 0.73, "charge": -0.94, "hydrogen_bonds_accepted": 0, "angle_from_the_leaving_atom": 90}, {"atoms": "Si6–O10", "group": "OH", "length_ang": 1.684, "bond_order": 0.68, "charge": -0.93, "hydrogen_bonds_accepted": 0, "angle_from_the_leaving_atom": 85}]}, {"point": "saddle 2", "what": "Between the two ends of its descents, Si6–O5 breaks.", "unstable_mode_per_cm": "146i", "that_mode_mostly_changes": ["O5–Si6"], "free_energy_at_25_C_kJ_per_mol": {"ωB97M-V": 60.0, "PBE0-D3(BJ)": 60.7, "r²SCAN-D4": 54.0, "LC-ωPBE-D3(BJ)": 64.7, "ωB97M-V in C-PCM": 53.7}, "energy_without_thermal_terms_by_ωB97M-V_kJ_per_mol": -4.3, "centre": "Si6", "centre's_charge": 1.89, "centre's_neighbours": [{"atoms": "Si6–O5", "group": "OH(Al), which leaves", "length_ang": 2.254, "bond_order": 0.23, "charge": -0.91, "hydrogen_bonds_accepted": 0}, {"atoms": "Si6–O7", "group": "OH", "length_ang": 1.693, "bond_order": 0.66, "charge": -0.95, "hydrogen_bonds_accepted": 0, "angle_from_the_leaving_atom": 175}, {"atoms": "Si6–O8", "group": "OH", "length_ang": 1.639, "bond_order": 0.77, "charge": -0.94, "hydrogen_bonds_accepted": 0, "angle_from_the_leaving_atom": 85}, {"atoms": "Si6–O9", "group": "OH", "length_ang": 1.658, "bond_order": 0.72, "charge": -0.92, "hydrogen_bonds_accepted": 0, "angle_from_the_leaving_atom": 81}, {"atoms": "Si6–O10", "group": "OH", "length_ang": 1.676, "bond_order": 0.68, "charge": -0.89, "hydrogen_bonds_accepted": 1, "angle_from_the_leaving_atom": 81}]}, {"point": "the products' complex", "molecules": "AlH₄O₄⁻ + SiH₄O₄ + 3 H₂O", "free_energy_at_25_C_kJ_per_mol": {"ωB97M-V": 20.6, "PBE0-D3(BJ)": 13.3, "r²SCAN-D4": 8.4, "LC-ωPBE-D3(BJ)": 21.3, "ωB97M-V in C-PCM": 16.3}, "energy_without_thermal_terms_by_ωB97M-V_kJ_per_mol": -37.8, "centre": "Si6", "centre's_charge": 1.93, "centre's_neighbours": [{"atoms": "Si6–O5", "group": "OH(Al), which leaves", "length_ang": 3.607, "bond_order": 0, "charge": -0.95, "hydrogen_bonds_accepted": 1}, {"atoms": "Si6–O7", "group": "OH", "length_ang": 1.64, "bond_order": 0.74, "charge": -0.93, "hydrogen_bonds_accepted": 1}, {"atoms": "Si6–O8", "group": "OH", "length_ang": 1.631, "bond_order": 0.77, "charge": -0.96, "hydrogen_bonds_accepted": 0}, {"atoms": "Si6–O9", "group": "OH", "length_ang": 1.642, "bond_order": 0.74, "charge": -0.92, "hydrogen_bonds_accepted": 0}, {"atoms": "Si6–O12", "group": "OH", "length_ang": 1.634, "bond_order": 0.75, "charge": -0.95, "hydrogen_bonds_accepted": 0}]}], "barrier": {"at_25_C_kJ_per_mol": {"ωB97M-V": 109.8, "PBE0-D3(BJ)": 109.7, "r²SCAN-D4": 103.9, "LC-ωPBE-D3(BJ)": 107.1, "ωB97M-V in C-PCM": 114.9}, "range_over_the_methods_kJ_per_mol": 11.0, "that_range_as_percent_of_ωB97M-V's_barrier": 10, "by_ωB97M-V_it_runs": "from the reactants' complex to saddle 1", "its_parts_by_ωB97M-V_kJ_per_mol": {"energy_in_a_vacuum": 140.9, "the_continuum": -27.6, "zero_point_energy": -6.8, "thermal_enthalpy": -3.7, "minus_T_times_entropy": 7.0}, "the_same_rise_by_the_structures'_B3LYP-D4_kJ_per_mol": 119.4}, "rates": [{"celsius": 25, "barrier_by_ωB97M-V_kJ_per_mol": 109.8, "log10_of_the_rate_per_second_in_pure_water": {"ωB97M-V": -6.4, "PBE0-D3(BJ)": -6.4, "r²SCAN-D4": -5.4, "LC-ωPBE-D3(BJ)": -6.0, "ωB97M-V in C-PCM": -7.3}}, {"celsius": 80, "barrier_by_ωB97M-V_kJ_per_mol": 121.1, "log10_of_the_rate_per_second_in_pure_water": {"ωB97M-V": -5.0, "PBE0-D3(BJ)": -4.1, "r²SCAN-D4": -2.7, "LC-ωPBE-D3(BJ)": -4.7, "ωB97M-V in C-PCM": -4.8}}, {"celsius": 160, "barrier_by_ωB97M-V_kJ_per_mol": 138.0, "log10_of_the_rate_per_second_in_pure_water": {"ωB97M-V": -3.7, "PBE0-D3(BJ)": -2.9, "r²SCAN-D4": -1.6, "LC-ωPBE-D3(BJ)": -3.4, "ωB97M-V in C-PCM": -3.5}}], "another_path": {"mechanism": "associative: the centre takes a new group, and the bond breaks afterwards", "points": ["the reactants' complex", {"point": "saddle 3", "what": "Between the two ends of its descents, Si6–O13 forms and H14 moves from O13 to O1.", "unstable_mode_per_cm": "614i", "that_mode_mostly_changes": ["O13–H14", "O1–H14"], "free_energy_at_25_C_kJ_per_mol": {"ωB97M-V": 77.7, "PBE0-D3(BJ)": 72.6, "r²SCAN-D4": 63.7, "LC-ωPBE-D3(BJ)": 77.3, "ωB97M-V in C-PCM": 75.2}, "energy_without_thermal_terms_by_ωB97M-V_kJ_per_mol": 14.6, "note": "By ωB97M-V, with the thermal terms, it lies under a neighbouring minimum, and so is no barrier from that side.", "centre": "Si6", "centre's_charge": 1.86, "centre's_neighbours": [{"atoms": "Si6–O5", "group": "O(Al), which leaves", "length_ang": 1.636, "bond_order": 0.75, "charge": -1.09, "hydrogen_bonds_accepted": 0}, {"atoms": "Si6–O7", "group": "OH", "length_ang": 1.701, "bond_order": 0.64, "charge": -0.9, "hydrogen_bonds_accepted": 1, "angle_from_the_leaving_atom": 116}, {"atoms": "Si6–O8", "group": "OH", "length_ang": 1.688, "bond_order": 0.69, "charge": -0.93, "hydrogen_bonds_accepted": 0, "angle_from_the_leaving_atom": 124}, {"atoms": "Si6–O9", "group": "OH", "length_ang": 1.756, "bond_order": 0.59, "charge": -0.97, "hydrogen_bonds_accepted": 0, "angle_from_the_leaving_atom": 96}, {"atoms": "Si6–O13", "group": "OH", "length_ang": 1.931, "bond_order": 0.39, "charge": -0.78, "hydrogen_bonds_accepted": 2, "angle_from_the_leaving_atom": 90}], "other_changing_bonds": [{"atoms": "O1–H14", "length_ang": 1.176, "bond_order": 0.45}, {"atoms": "O13–H14", "length_ang": 1.246, "bond_order": 0.38}]}, {"point": "intermediate 2", "what": "an adduct", "molecules": "AlSiH₈O₈⁻ + 3 H₂O", "free_energy_at_25_C_kJ_per_mol": {"ωB97M-V": 88.4, "PBE0-D3(BJ)": 83.8, "r²SCAN-D4": 75.0, "LC-ωPBE-D3(BJ)": 89.2, "ωB97M-V in C-PCM": 89.8}, "energy_without_thermal_terms_by_ωB97M-V_kJ_per_mol": 10.8, "centre": "Si6", "centre's_charge": 1.85, "centre's_neighbours": [{"atoms": "Si6–O5", "group": "O(Al), which leaves", "length_ang": 1.64, "bond_order": 0.72, "charge": -1.08, "hydrogen_bonds_accepted": 0}, {"atoms": "Si6–O7", "group": "OH", "length_ang": 1.779, "bond_order": 0.54, "charge": -0.91, "hydrogen_bonds_accepted": 1, "angle_from_the_leaving_atom": 92}, {"atoms": "Si6–O8", "group": "OH", "length_ang": 1.698, "bond_order": 0.68, "charge": -0.93, "hydrogen_bonds_accepted": 0, "angle_from_the_leaving_atom": 121}, {"atoms": "Si6–O9", "group": "OH", "length_ang": 1.835, "bond_order": 0.5, "charge": -0.9, "hydrogen_bonds_accepted": 1, "angle_from_the_leaving_atom": 90}, {"atoms": "Si6–O13", "group": "OH", "length_ang": 1.72, "bond_order": 0.63, "charge": -0.89, "hydrogen_bonds_accepted": 1, "angle_from_the_leaving_atom": 121}]}, {"point": "saddle 4", "what": "Between the two ends of its descents, H24 moves from O12 to O13 and H27 moves from O13 to O5.", "unstable_mode_per_cm": "772i", "that_mode_mostly_changes": ["O13–H24", "O12–H24"], "free_energy_at_25_C_kJ_per_mol": {"ωB97M-V": 113.9, "PBE0-D3(BJ)": 104.2, "r²SCAN-D4": 91.3, "LC-ωPBE-D3(BJ)": 110.7, "ωB97M-V in C-PCM": 112.3}, "energy_without_thermal_terms_by_ωB97M-V_kJ_per_mol": 48.8, "centre": "Si6", "centre's_charge": 1.85, "centre's_neighbours": [{"atoms": "Si6–O5", "group": "O(Al), which leaves", "length_ang": 1.734, "bond_order": 0.58, "charge": -1.06, "hydrogen_bonds_accepted": 1}, {"atoms": "Si6–O7", "group": "OH", "length_ang": 1.729, "bond_order": 0.6, "charge": -0.88, "hydrogen_bonds_accepted": 1, "angle_from_the_leaving_atom": 90}, {"atoms": "Si6–O8", "group": "OH", "length_ang": 1.8, "bond_order": 0.55, "charge": -0.98, "hydrogen_bonds_accepted": 0, "angle_from_the_leaving_atom": 176}, {"atoms": "Si6–O9", "group": "OH", "length_ang": 1.695, "bond_order": 0.69, "charge": -0.95, "hydrogen_bonds_accepted": 0, "angle_from_the_leaving_atom": 95}, {"atoms": "Si6–O10", "group": "OH", "length_ang": 1.704, "bond_order": 0.66, "charge": -0.94, "hydrogen_bonds_accepted": 0, "angle_from_the_leaving_atom": 89}], "other_changing_bonds": [{"atoms": "O5–H27", "length_ang": 1.549, "bond_order": 0.18}, {"atoms": "O12–H24", "length_ang": 1.198, "bond_order": 0.44}, {"atoms": "O13–H24", "length_ang": 1.233, "bond_order": 0.41}, {"atoms": "O13–H27", "length_ang": 1.034, "bond_order": 0.65}]}, "intermediate 1", "saddle 2", "the products' complex"], "barrier_at_25_C_kJ_per_mol": {"ωB97M-V": 114.1, "PBE0-D3(BJ)": 110.9, "r²SCAN-D4": 102.9, "LC-ωPBE-D3(BJ)": 110.7, "ωB97M-V in C-PCM": 119.3}}, "net_reaction": {"about": "That bond's reaction with the neutral reagent, between separate molecules in the continuum with no explicit water, each at 1 mol/L but for water, which is pure. Against eight measured equilibria, ωB97M-V's net reactions are 28 kJ/mol (109%) too favourable for the four in which HF replaces a borate's OH, and 6 (47%) off on average for the rest.", "smiles": "O + [OH][Al-]([OH])([OH])[O][Si](O)(O)O >> O[Si](O)(O)O + [OH][Al-]([OH])([OH])[OH]", "free_energy_at_25_C_kJ_per_mol": {"ωB97M-V": 23.9, "PBE0-D3(BJ)": 25.4, "r²SCAN-D4": 25.4, "LC-ωPBE-D3(BJ)": 24.9, "CCSD(T)": 24.9, "ωB97M-V in C-PCM": 31.6}, "energy_without_thermal_terms_by_ωB97M-V_kJ_per_mol": 47.0}, "other_saddles_or_held_points": {"about": "These are the structures' own B3LYP-D4 energies, with no thermal terms, above the reactants' complex. None is on the paths above.", "list": [{"between": ["intermediate 2", "an adduct"], "is_a_saddle": true, "energy_kJ_per_mol": 112.5, "changing_bonds_ang": ["O–H 1.17", "O–H 1.25", "O–H 1.04", "O–H 1.49"]}, {"between": ["intermediate 1", "an adduct"], "is_a_saddle": true, "energy_kJ_per_mol": 150.7, "changing_bonds_ang": ["O–H 1.35", "O–H 1.11", "O–H 1.23", "O–H 1.20"]}]}, "starts_in_the_search": 9287, "series": ["Si(OH)₃ bound to a metal through O, in which what changes is the group that leaves", "Si(OH)₃–OAl(OH)₃⁻ with each etchant"], "structures_ang": {"the separate cluster": ["O 1.105 -1.327 -2.375", "Al 0.993 -0.065 -1.155", "O 2.656 0.481 -0.985", "O -0.158 1.234 -1.548", "O 0.311 -0.672 0.365", "Si -0.845 -0.169 1.360", "O -0.302 0.356 2.824", "O -1.900 -1.383 1.733", "O -1.627 1.117 0.699", "H 0.286 -1.773 -2.626", "H 2.823 1.187 -0.347", "H 0.060 1.892 -2.220", "H 0.039 -0.305 3.444", "H -2.213 -1.940 1.004", "H -1.228 1.368 -0.175"], "the reactants' complex": ["O 1.146 -1.644 1.809", "Al 0.310 -1.963 0.277", "O -1.385 -1.405 0.320", "O 0.421 -3.684 -0.057", "O 1.148 -0.974 -0.897", "Si 1.264 0.417 -1.681", "O 2.679 0.540 -2.521", "O 0.150 0.593 -2.869", "O 1.120 1.680 -0.625", "O -1.574 2.563 -0.233", "O -1.556 0.838 1.942", "O -2.268 0.244 -1.681", "O 1.272 0.998 1.995", "H 0.796 -2.061 2.608", "H -2.046 -2.050 0.608", "H -0.074 -4.025 -0.813", "H 3.502 0.526 -2.011", "H -0.783 0.446 -2.561", "H 1.241 1.468 0.337", "H -1.664 2.043 0.601", "H -0.634 2.415 -0.472", "H -0.610 0.996 2.142", "H -1.539 0.016 1.392", "H -2.202 1.113 -1.225", "H -2.005 -0.406 -0.979", "H 1.973 1.319 2.581", "H 1.318 -0.003 2.010"], "saddle 1": ["O -1.464 -2.133 0.527", "Al -0.842 -0.630 1.227", "O -2.094 0.443 1.858", "O 0.348 -0.915 2.501", "O -0.115 0.230 -0.143", "Si 1.411 0.913 -0.367", "O 1.582 2.531 -0.834", "O 1.578 1.404 1.322", "O 2.726 -0.144 -0.206", "O 1.314 0.510 -2.155", "O -1.067 -0.113 -2.366", "O -1.482 -2.667 -2.069", "O -0.647 2.811 2.171", "H -1.981 -2.725 1.091", "H -2.583 0.154 2.640", "H 0.916 -1.692 2.406", "H 1.714 3.116 -0.075", "H 1.429 0.651 1.923", "H 2.898 -0.618 -1.032", "H 1.740 1.177 -2.711", "H -0.080 0.098 -2.608", "H -0.837 0.045 -1.317", "H -1.203 -1.116 -2.416", "H -1.463 -2.555 -1.072", "H -0.719 -3.227 -2.282", "H 0.197 2.398 1.866", "H -1.276 2.055 2.120"], "intermediate 1": ["O -1.210 -2.057 0.039", "Al -1.574 -0.377 0.403", "O -2.817 0.368 -0.592", "O -1.881 -0.247 2.133", "O -0.118 0.589 -0.043", "Si 0.523 1.536 -1.549", "O 1.306 0.096 -1.981", "O 1.200 2.463 -2.866", "O -1.040 1.770 -2.071", "O 1.280 2.526 -0.417", "O 0.235 -0.967 3.629", "O 1.470 -2.241 -0.528", "O 1.899 -0.359 1.507", "H -1.680 -2.748 0.524", "H -3.447 -0.197 -1.059", "H -2.257 0.580 2.465", "H 1.875 0.210 -2.757", "H 0.735 2.343 -3.705", "H -1.762 1.300 -1.589", "H 1.481 -1.447 -1.113", "H 1.792 3.228 -0.844", "H -0.589 -0.729 3.121", "H 0.152 -1.913 3.819", "H 1.890 -1.142 0.911", "H 0.512 -2.313 -0.294", "H 1.382 -0.635 2.301", "H 0.646 0.363 0.554"], "saddle 2": ["O -1.330 -1.957 0.133", "Al -1.524 -0.250 0.535", "O -2.731 0.589 -0.443", "O -1.819 -0.173 2.276", "O -0.062 0.638 0.051", "Si 0.565 1.579 -1.898", "O 1.154 2.349 -3.286", "O -1.042 1.666 -2.213", "O 1.282 2.650 -0.856", "O 1.290 0.078 -2.076", "O 0.355 -1.165 3.540", "O 1.256 -2.316 -0.664", "O 2.084 -0.625 1.422", "H -1.748 -2.613 0.706", "H -3.498 0.100 -0.768", "H -2.079 0.682 2.646", "H 0.739 2.075 -4.115", "H -1.705 1.268 -1.590", "H 1.070 2.476 0.072", "H 1.304 -1.506 -1.221", "H 1.870 0.038 -2.852", "H -0.469 -0.770 3.141", "H 0.542 -0.625 4.323", "H 1.906 -1.346 0.776", "H 0.315 -2.308 -0.357", "H 1.532 -0.847 2.207", "H 0.742 0.312 0.511"], "the products' complex": ["O -1.425 -1.861 0.728", "Al -1.627 -0.863 -0.729", "O -1.765 0.857 -0.277", "O -3.070 -1.238 -1.656", "O -0.091 -1.145 -1.554", "Si 1.979 -0.655 1.359", "O 0.574 -0.934 2.158", "O 2.004 -1.498 -0.037", "O 3.257 -1.095 2.292", "O 0.539 2.160 -0.591", "O 1.015 1.001 -3.040", "O 2.230 0.946 1.150", "O -1.215 1.287 2.418", "H -2.200 -1.964 1.297", "H -2.531 1.344 -0.611", "H -3.158 -2.132 -2.013", "H -0.187 -1.350 1.643", "H 1.200 -1.401 -0.643", "H 3.284 -2.007 2.617", "H -0.528 0.598 2.513", "H -0.360 1.740 -0.462", "H 0.428 1.393 -3.705", "H 0.219 -0.458 -2.179", "H 1.619 1.426 0.533", "H 0.414 3.112 -0.456", "H 0.885 1.550 -2.230", "H -1.488 1.184 1.477"], "saddle 3": ["O -0.735 -1.341 -1.232", "Al -0.145 -1.840 0.413", "O -1.380 -1.265 1.536", "O 0.194 -3.552 0.537", "O 1.354 -0.963 0.493", "Si 2.054 0.415 -0.040", "O 1.421 1.858 0.601", "O 3.104 0.488 -1.361", "O 3.420 0.374 1.063", "O -1.709 2.005 -0.906", "O -1.115 1.466 1.758", "O -3.183 -0.204 -1.554", "O 0.685 0.599 -1.388", "H -0.068 -0.393 -1.427", "H -1.437 -1.698 2.398", "H -0.554 -4.155 0.635", "H 1.984 2.185 1.318", "H 4.029 0.427 -1.084", "H 3.194 -0.024 1.914", "H -1.671 1.914 0.075", "H -0.838 1.633 -1.174", "H -2.758 0.661 -1.315", "H -1.232 0.483 1.732", "H -3.802 -0.389 -0.831", "H -1.679 -1.058 -1.338", "H 1.063 0.766 -2.264", "H -0.195 1.608 1.441"], "intermediate 2": ["O -0.199 -0.650 -1.993", "Al 1.440 -0.140 -1.277", "O 2.261 -1.692 -1.166", "O 2.228 0.895 -2.445", "O 1.083 0.627 0.219", "Si -0.048 0.893 1.377", "O 0.557 -0.466 2.351", "O 0.267 1.944 2.673", "O -0.728 2.284 0.390", "O -1.374 -2.172 -0.214", "O -1.567 1.562 -2.006", "O 1.005 -2.790 1.043", "O -1.580 0.115 1.312", "H -0.808 0.158 -2.081", "H 3.223 -1.688 -1.078", "H 2.047 1.843 -2.389", "H 0.052 -0.602 3.165", "H 0.059 2.867 2.471", "H -1.443 2.771 0.826", "H -1.563 -1.405 0.381", "H -0.572 -2.572 0.206", "H 1.542 -2.489 0.272", "H -1.284 1.877 -1.089", "H 0.864 -1.955 1.568", "H -0.694 -1.303 -1.392", "H -2.239 0.636 0.833", "H -2.529 1.451 -1.958"], "saddle 4": ["O -1.107 -1.994 -0.031", "Al -1.513 -0.304 0.360", "O -2.857 0.341 -0.595", "O -1.879 -0.299 2.098", "O -0.134 0.693 -0.027", "Si 0.490 1.481 -1.441", "O 1.261 0.013 -1.932", "O 1.230 2.333 -2.842", "O -1.037 1.811 -2.098", "O 1.354 2.547 -0.431", "O 0.252 -0.978 3.553", "O 1.481 -1.999 -0.305", "O 1.733 -0.317 1.405", "H -1.598 -2.701 0.407", "H -3.513 -0.265 -0.962", "H -2.305 0.491 2.458", "H 1.807 0.140 -2.720", "H 0.692 2.250 -3.640", "H -1.776 1.366 -1.629", "H 1.474 -1.304 -1.043", "H 1.854 3.188 -0.955", "H -0.594 -0.753 3.067", "H 0.205 -1.930 3.724", "H 1.692 -1.264 0.616", "H 0.489 -2.175 -0.189", "H 1.284 -0.604 2.248", "H 1.015 0.235 0.905"]}, "run_times": ["search by a learned potential (OrbMol-v2) plus a model of solvation (27 atoms): 598 s on 32 vCPUs (AMD EPYC).", "convergence of saddles, with the descents to their ends, by B3LYP-D4 in C-PCM water, in PySCF, 9 runs (27 atoms): 534 to 1,388 s each on 8 vCPUs (AMD EPYC, Intel Xeon).", "relaxation of the lowest candidates by B3LYP-D4 in C-PCM water, in PySCF, 6 runs (15 to 27 atoms): 42 to 520 s each on 8 vCPUs (AMD EPYC).", "search by a learned potential (OrbMol-v2) plus a model of solvation, 5 runs (12 to 27 atoms): 147 to 1,380 s each on 16 vCPUs (AMD EPYC, Intel Xeon).", "vibrations by B3LYP-D4 in C-PCM water, in PySCF, 8 runs (27 atoms): 555 to 848 s each on 32 vCPUs (AMD EPYC, Intel Xeon).", "def2-TZVPD single points in PySCF, in four functionals in SMD water, and in ωB97M-V also in C-PCM and a vacuum, 13 runs (27 atoms): 497 to 737 s each on 8 vCPUs (AMD EPYC, Intel Xeon).", "vibrations by B3LYP-D4 in C-PCM water, in PySCF (15 atoms): 213 s on 16 vCPUs (AMD EPYC).", "relaxation of the lowest candidates by B3LYP-D4 in C-PCM water, in PySCF, 4 runs (3 to 12 atoms): 17 to 133 s each on 4 vCPUs (AMD EPYC).", "vibrations by B3LYP-D4 in C-PCM water, in PySCF, 4 runs (3 to 12 atoms): 7 to 235 s each on 4 vCPUs (AMD EPYC, Intel Xeon).", "search by a learned potential (OrbMol-v2) plus a model of solvation, 3 runs (3 to 9 atoms): 10 to 208 s each on 4 vCPUs (AMD EPYC).", "def2-TZVPD single points in PySCF, in four functionals in SMD water, and in ωB97M-V also in C-PCM and a vacuum, 5 runs (3 to 15 atoms): 18 to 252 s each on 4 vCPUs (AMD EPYC, Intel Xeon)."]}